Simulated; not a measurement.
{"formula": "Zr3C", "space_group": "R-3m", "property": "surface energy and work function", "of": {"face": "(0 0 0 1)", "terminations": ["Zr, with Zr at 2.73 Å and C at 4.04 Å beneath it as cut", "Zr, with C at 1.31 Å beneath it as cut"]}, "method": {"name": "r²SCAN on a slab", "program": "dft", "known_error": "In our r²SCAN tests, work functions were 0.2 eV too low on average and up to 0.7 (37 faces of 16 crystals), and five elements' mean surface energies within 21% of measurement; compounds' are untested."}, "notes": ["The surface stress is rough: in our test on one face of a metal, it went from 0.8 to 1.9 N/m with the mesh and the thickness.", "The cut breaks 32.1 Zr–Zr (3.32 Å) bonds per nm², for the two new faces together.", "The slab's two sides differ, so its energy and stress are their means, and any pair of numbers is in the order of the terminations.", "The slab is bare and stoichiometric. A learned potential (PET-OMat) chose its cut and starting positions, from which r²SCAN relaxed it, with its middle held. A reconstruction may have been missed, and no other thickness was tried."], "structure": {"cell": {"a": 3.286, "c": 24.227}, "sites": [["Zr", "3a", 0, 0, 0], ["Zr", "6c", 0, 0, 0.2207], ["C", "3b", 0, 0, 0.5]], "relaxed_in": "r²SCAN", "starting_structure": "a calculated one from the Alexandria database", "slab": {"atoms": 16, "thickness_A": 16.2, "surface_cell": {"a": 3.29, "b": 5.69, "gamma": 90.0}}}, "values": {"mean_surface_energy_J_per_m2": 1.66, "work_function_eV": [4.15, 4.55], "mean_tensile_surface_stress_averaged_over_directions_N_per_m": 1.0, "outer_atoms_move_out_from_slab_middle_A": [{"Zr": -0.09}, {"Zr": -0.06}]}, "ground_state": {"method": "r²SCAN", "program": "dft", "energy_above_hull_meV_per_atom": 82, "magnetic_order": "none"}, "notes_on_the_results": {"notes": ["Relaxing doubles the face's cell."]}, "run_times": {"this_property": ["The learned potential PET-OMat, first guess at the structure, which DFT may not use (4 atoms): 9 s on 4 vCPUs (AMD EPYC).", "The learned potential PET-OMat, screening and relaxations of candidate slabs, 3 runs (at most 112 atoms): from 29 s (1 face) to 1.8 min (13 faces) on 16 vCPUs (AMD EPYC), summing to 3.2 min.", "r²SCAN relaxation in a fixed cell, 4 runs (cell with vacuum): from 2.0 min (24 atoms, 55 k-points, 8 steps) to 5.7 min (48 atoms, 33 k-points, 8 steps) on 16 vCPUs (AMD EPYC), summing to 14 min.", "r²SCAN single point, 6 runs: from 16 s (8 atoms, 1,530 k-points) to 1.9 min (24 atoms, 119 k-points, cell with vacuum) on 16 vCPUs, summing to 5.5 min.", "r²SCAN single point, 2 runs (4 atoms): 64 s (2,737 k-points) and 67 s (2,856 k-points) on 4 vCPUs (AMD EPYC).", "Together these used 6.1 vCPU-hours.", "These runs were for 4 cuts of its faces together."]}}